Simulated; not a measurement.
{"formula": "HgCd3Se4", "space_group": "Pmn2_1", "property": "point defect", "of": {"defect": "Li on Cd's site", "site": ["Cd", "2a", 0, 0.8335, 0.5008]}, "method": {"name": "r²SCAN+rVV10 supercell at one k-point, searched from several starting structures in PBEsol, corrected for its size, and set against HSE06's band edges", "program": "VASP 6.6.1, with our DFT code for the band edges and the permittivity, and pydefect 0.10.1 for the correction", "known_error": "Twenty-four acceptors' levels were 0.26 eV from measured ones on average, and mostly too deep; formation energies were 0.5 eV off for Schottky and Frenkel pairs, nearly all in halides, and a like calculation of neutral oxygen vacancies was 0.8 eV off."}, "notes": ["Charges from +1 to −1 were calculated, in a supercell of 48 atoms whose images lie 10.3 Å apart. There, at one mean-value k-point, away from Γ, VASP relaxed eleven defect structures with PBEsol, and then, with r²SCAN+rVV10, the best at each charge that the defect held. A relaxation stops, often at its first step in the second functional, once it is predicted to gain under 4 meV more in the first or 8 meV in the second, and that gain is counted. One that runs out of steps may have up to 50 meV left. The size correction (after Kumagai and Oba) uses a static permittivity of 11.6 to 12.4 by axis. Of two sites it is on the one that is lowest at a charge of −1, by 0.00 eV in PBEsol. Its other charges were started only there, and on another site its levels may differ.", "Only the nearest neighbours are listed, so longer bonds may be left out.", "The remaining notes are on the crystal's structure and ground state.", "Without spin–orbit coupling, a narrow gap in r²SCAN+rVV10 of a compound of Sb, Te, Hg or Tl can be too wide as well as too narrow.", "With spin–orbit coupling a gap in r²SCAN+rVV10 is usually too narrow, so it needn't be nearer the real one than the gap without."], "caution": "Some of these results are doubtful; see the notes after them.", "values": {"host_band_gap_eV": 1.14, "stable_charges": [0, -1], "transition_levels": [{"charges": "0/-1", "above_valence_band_eV": 0.05, "below_conduction_band_eV": 1.09, "kind": "shallow acceptor"}], "formation_energy_with_fermi_level_at_valence_band_top_eV": {"+1": 1.21, "0": 0.91, "-1": 0.96}, "formation_energy_with_fermi_level_in_mid_gap_eV": 0.39, "growth_for_these_energies": {"favours_the_defect": "most", "chemical_potentials_from_elements_at_0_K_eV": {"Li": -2.13, "Cd": -1.45}, "in_equilibrium_with": ["the phases into which the crystal would decompose, in its place", "elemental Se", "solid CdSe from the Materials Project", "solid Li₂Se from the Materials Project"]}}, "structure": {"cell": {"a": 8.643, "b": 7.488, "c": 7.061}, "sites": [["Hg", "2a", 0, 0.1661, 0], ["Cd", "2a", 0, 0.8335, 0.5008], ["Cd", "4b", 0.25, 0.6665, 0.0006], ["Se", "2a", 0, 0.1665, 0.6222], ["Se", "2a", 0, 0.8311, 0.1261], ["Se", "4b", 0.2485, 0.6658, 0.626]], "relaxed_in": "r²SCAN+rVV10", "starting_structure": "a calculated one from the Alexandria database"}, "ground_state": {"method": "r²SCAN+rVV10", "program": "our DFT code", "energy_above_hull_meV_per_atom": 11, "magnetic_order": "none"}, "notes_on_the_results": {"notes": ["Aligned by the mean electrostatic potential, HSE06's valence-band top lies 0.26 eV below r²SCAN+rVV10's, and its conduction-band bottom 0.26 eV above r²SCAN+rVV10's, whose gap is 0.62 eV with the supercell's settings. These values leave out spin–orbit coupling, which narrows the ground state's gap by 0.11 eV. Unless it is said below, a deep level stays put while those edges move, so its depth changes by that edge's shift.", "The level (0/−1) is shallow: no deeper state of its hole was found by a search that began in PBEsol, and a hydrogen-like model with a calculated band mass of 0.53 free-electron masses binds it by roughly 0.05 eV. No positive state was found to be stable in the gap (though the crossing (+1/−1) lies only 0.13 eV inside the valence band).", "At a charge of −1, it has 4 Se at 2.54 Å, where Cd had 4 Se at 2.64 Å.", "At a charge of +1 it or the atoms near it can rearrange, but the best such structure that was found misses being stable by 0.30 eV where it comes nearest: it has 4 Se at 2.40 to 2.66 Å, where Cd had 4 Se at 2.64 Å, and lies 0.7 Å off the site, and one Se atom has moved 1.2 Å towards the defect's site, and two Se have formed a bond of 2.43 Å.", "These energies put the crystal 11 meV per atom above its competing phases of other formulas, which is within the functional's error, so it is taken as level with them, which narrows the chemical potentials' range or fixes them.", "With the Fermi level less than 0.18 eV below the conduction-band bottom its energy is below zero, so it would form until it had pushed the Fermi level back.", "Another form of this crystal is 1 meV per atom lower, so this one may be unstable to a distortion that this supercell can't hold.", "The remaining notes are on the crystal's structure and ground state.", "The ground state's band edges weren't searched for again with spin–orbit coupling, so its gap with that may be too wide."]}, "run_times": {"this_property": ["Our DFT code, r²SCAN single point, 2 runs (16 atoms): 14 s (24 k-points) and 29 s (96 k-points) on 4 vCPUs (AMD EPYC).", "Our DFT code, r²SCAN single point with band energies (16 atoms, 54 k-points, bands at 90 k-points): 44 s on 16 vCPUs (AMD EPYC).", "Our DFT code, r²SCAN single point with band energies (16 atoms, 54 k-points, bands at 4 k-points): 20 s on 4 vCPUs (AMD EPYC).", "Our DFT code, HSE06 single point (16 atoms, 36 k-points): 2.6 min on 32 vCPUs (AMD EPYC).", "Our DFT code, r²SCAN single point with band energies (16 atoms, 54 k-points, bands at 4 k-points): 40 s on 4 vCPUs (AMD EPYC).", "Our DFT code, r²SCAN DFPT Γ-point phonons, permittivity and Born charges with their ground state (16 atoms, 96 k-points, further k-points of its own for the field's response): 5.3 min on 16 vCPUs (AMD EPYC).", "pydefect, finite-size charge corrections, 10 runs: 2 s each on 4 vCPUs (AMD EPYC), summing to 20 s.", "Its runs, timed or not, include those on the perfect crystal, and any on an element, but not those behind its hull of competing phases."]}}